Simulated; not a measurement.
{"formula": "Ti3Pd4P4", "space_group": "Pm", "property": "orbital make-up of the electronic states", "method": {"name": "r²SCAN, with Löwdin's projections of the states", "program": "our DFT code", "known_error": "In our tests on 61 crystals, our DFT code and VASP agreed within 0.05 eV on a centre and 1 point on a share nine times in ten, but another choice of orbitals often changes a share by 10 to 60% of itself, and typically moves a centre by 0.1 eV, or by 0.3 for an early metal's d and 0.7 for a metal's p."}, "notes": ["Our DFT code projects the states on free atoms' orbitals, made orthogonal by Löwdin's method, and our own script averages over energy, so counts and shares are approximate.", "A shell's centre is the mean energy of the middle 80% of its filled states, over all its element's atoms, and its marks are the means around their 10% and 90% points. Its count includes its share of the bonds, so a formally empty shell has one too.", "Energies are from the Fermi level, and states are counted down to −12 eV, or −17 for Ti 3d and P 3p. A shell may have gaps between its marks, so its centre is a mean and needn't be a level. Weight in a distant band can pull a mark far out, and the centre too.", "Densities of states are of both spins, and are converged to about 5%, except beside narrow peaks and in dips. Those at the Fermi level are averaged over about 0.1 eV, so beside a steep edge they take in its tail.", "The rest of the states lies in shells that aren't named, such as most elements' outer s, or in no orbital, as between the atoms. Most metals' empty p shells aren't projected on, so their neighbours' counts and shares take in part of that weight."], "structure": {"cell": {"a": 6.256, "b": 3.691, "c": 7.29, "beta": 91.3}, "sites": [["Ti", "1a", 0, 0, 0], ["Ti", "1a", 0.4991, 0, 0.1443], ["Ti", "1b", 0.5735, 0.5, 0.5073], ["Pd", "1a", 0.385, 0, 0.7622], ["Pd", "1a", 0.8925, 0, 0.3953], ["Pd", "1b", 0.1841, 0.5, 0.2664], ["Pd", "1b", 0.6788, 0.5, 0.8864], ["P", "1a", 0.3049, 0, 0.4453], ["P", "1a", 0.8027, 0, 0.705], ["P", "1b", 0.2714, 0.5, 0.9503], ["P", "1b", 0.7809, 0.5, 0.2017]], "relaxed_in": "r²SCAN", "starting_structure": "a calculated one from the Open Quantum Materials Database"}, "values": {"filled_shells": {"Ti 3d": {"electrons_per_atom": 2.9, "centre_eV": -2.43, "lower_mark_eV": -6.6, "upper_mark_eV": -0.6}, "Pd 4d": {"electrons_per_atom": 9.2, "centre_eV": -4.15, "lower_mark_eV": -6.3, "upper_mark_eV": -1.8}, "P 3p": {"electrons_per_atom": 3.8, "centre_eV": -4.45, "lower_mark_eV": -6.8, "upper_mark_eV": -1.2}}, "states_at_the_fermi_level_per_eV_per_atom": 0.19, "mean_states_per_eV_per_atom_in_ranges_from_the_fermi_level": {"−1.5 to 0 eV": 0.53, "−0.3 to 0 eV": 0.17, "0 to 0.3 eV": 0.48, "0 to 1.5 eV": 0.74}, "shares_at_the_fermi_level_percent": {"Ti 3d": 64, "Pd 4d": 17, "P 3p": 13, "the rest": 5}, "states_at_the_fermi_level_per_eV_per_atom_of_its_element": {"Ti 3d": 0.44, "Pd 4d": 0.087, "P 3p": 0.07}}, "ground_state": {"method": "r²SCAN", "program": "our DFT code", "energy_above_hull_meV_per_atom": 25, "magnetic_order": "none"}, "notes_on_the_results": {"notes": ["Within 1.5 eV of the Fermi level the density of states, per eV and atom and averaged over about 0.1 eV, is highest (1.01) at +1.40 eV. Within 1.5 eV of the Fermi level it is lowest (0.15) at −0.10 eV."]}, "run_times": {"this_property": ["Our DFT code, r²SCAN single point with density of states (11 atoms, 300 k-points, 1,782-point k-mesh for the density of states): 73 s on 16 vCPUs (AMD EPYC)."]}}